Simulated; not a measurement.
{"formula": "Nb2VFe3", "space_group": "P6_3/mmc", "property": "magnetic moments under pressure", "method": {"name": "r²SCAN, from cells of slightly less and more volume with the shape and atoms relaxed, at 0 K", "program": "dft", "known_error": "In our tests of r²SCAN on three strongly magnetic metals, the net moment's fall with pressure was within 12% of the measured one in two of them, but three times too small in YFe₂, and in 29 crystals whose d ln m/d ln V was 1 or more, another meta-GGA found no magnetic order in half, and typically differed by a factor of two in the rest."}, "notes": ["The remaining notes are on the crystal's structure and ground state.", "r²SCAN can give a metal moments that are too large, or that the real one lacks, and can choose the wrong order."], "structure": {"cell": {"a": 4.881, "c": 8.089}, "sites": [["Nb", "4f", "1/3", "2/3", 0.0611], ["V", "2a", 0, 0, 0], ["Fe", "6h", 0.8311, 0.6622, 0.25]], "relaxed_in": "r²SCAN", "starting_structure": "a calculated one from the Open Quantum Materials Database"}, "values": {"log_moment_slope_with_log_volume": 1.24, "hydrostatic_bulk_modulus_GPa": 186}, "ground_state": {"method": "r²SCAN", "program": "dft", "energy_above_hull_meV_per_atom": 0, "magnetic_order": "antiferromagnetic"}, "notes_on_the_results": {"notes": ["With 2% less and more volume (steps of 0.02 in ln V), and the shape and atoms relaxed, in the same magnetic order, the pressure changes by +3.89 and −3.57 GPa, which is a bulk modulus of 186 GPa. Each 1% of volume changes a by 0.32% and c by 0.35%.", "The integral of the spin density's size, which is 1.42 μB per atom, changes by −2.53% when squeezed and by +2.44% when stretched, so d ln m/d ln V is 1.24."]}, "run_times": {"this_property": ["r²SCAN relaxation in a fixed cell, 5 runs (12 atoms, 600 k-points, spin-polarised): from 26 s (3 steps) to 60 s (2 steps) on 16 vCPUs, summing to 3.3 min."]}}